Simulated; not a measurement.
{"formula": "Ta2Ru3Ga", "space_group": "P4/mmm", "property": "optical response and colour of a metal", "method": {"name": "r²SCAN", "program": "dft", "known_error": "In our tests on 21 metals, its reflectance near 633 nm missed the measured one by 4 percentage points in the median, but by 19 to 28 in copper, TiN and AuAl₂, and in an earlier test by 38 in VN."}, "notes": ["The spectrum is that of independent particles, without local fields or spin–orbit coupling. The free electrons' damping isn't calculated, but taken as 0.1 eV. The transitions between bands are smeared by 0.1 eV, and their lifetimes, which would smooth peaks and dips, are left out.", "A reflectance is a flat surface's at normal incidence, and the colour is that of its mirror reflection in daylight. They and ε are means over polarisations. The film is free-standing and has that mean ε, and the sunlight is AM1.5G. The sphere is far smaller than the wavelength, and a value for a range is a mean over photon energy.", "These are the figures of the magnetic order that is given, and can change much with that order. The plasma energy and colour can be far off if the moments are false.", "The lowest plasmon is taken as the first energy at which ε₁ rises through zero with an ε₂ under 2, or under 5 if that zero is sharp. The strongest peak of energy loss can lie far higher. Over 8 eV ε₁ often grazes zero, so the plasmon can be many eV wide, and another zero could have counted. Its energy hasn't been tested against measurement.", "The remaining notes are on the crystal's structure and ground state.", "The magnetic orders were compared without spin–orbit coupling, which is strong on Ru, and can change which is lowest."], "caution": "The crystal's structure or ground state is in some doubt; see the notes after the results.", "values": {"unscreened_plasma_energy_of_free_electrons_eV": 3.8, "least_unscreened_plasma_energy_over_polarisations_eV": 0.87, "polarisation_of_plasmon_and_onset": "across c", "lowest_plasmon_eV": 17.09, "interband_onset_eV": null, "reflectance_percent": {"450 nm": 52, "550 nm": 52, "633 nm": 50, "650 nm": 50}, "permittivity_at_633_nm": {"ε1": 16, "ε2": 21}, "interband_ε2": {"0.5 eV": 31, "0.75 eV": 22, "1 eV": 18, "1.25 eV": 21, "1.5 eV": 21, "2 eV": 21, "3 eV": 26, "5 eV": 14}, "colour_CIELAB": {"L*": 77, "a*": -1, "b*": -1, "C*": 2}, "sunlight_absorbed_by_an_opaque_piece_percent": 46, "daylight_through_a_10_nm_film_percent": 17, "width_of_hyperbolic_range_eV": 0.28, "absorption_of_a_small_sphere_in_water_um2_per_um3": {"400 to 700 nm": 7.5, "700 to 1350 nm": 4.6}, "mean_interband_ε2_from_800_to_2500_nm": 21}, "structure": {"cell": {"a": 3.136, "c": 9.151}, "sites": [["Ta", "2g", 0, 0, 0.1737], ["Ru", "1c", 0.5, 0.5, 0], ["Ru", "2h", 0.5, 0.5, 0.3385], ["Ga", "1b", 0, 0, 0.5]], "relaxed_in": "r²SCAN", "starting_structure": "a guess, made by putting other elements into a known structure and scaling its cell"}, "ground_state": {"method": "r²SCAN", "program": "dft", "energy_above_hull_meV_per_atom": 92, "magnetic_order": "antiferromagnetic", "kind_of_order_is_decided_in_this_method": false}, "notes_on_the_results": {"notes": ["The free electrons' plasma energy is 3.80 eV (4.6 across c and 0.9 along c). The plasmon is given for light polarised across c, where the crystal conducts best. That polarisation's ε₁ first rises through zero at 1.12 eV, but with an ε₂ of 15 that is too damped to count as a plasmon. The lowest zero that is sharp, or has little loss, is the plasmon at 17.09 eV.", "Up to 8 eV, the mean ε₂ of the transitions between bands has a local peak of 26 at 3.2 eV. For light polarised across c, the ε₂ of the transitions between bands is already over 1 at 0.3 eV, the lowest energy that is looked at, so no onset is given. A clear window, in which it stays under 1 just above the plasmon, is looked for only where the plasmon lies under 5 eV.", "At 633 nm, depending on the polarisation, it reflects 49% across c and 51% along c, a contrast of 2 points.", "Between 0.5 and 5 eV, a small sphere of it in water absorbs with its most prominent peak at 1.13 eV, where its cross-section for each volume is 5.4 μm² per μm³ and ε is 0.44 + 15i for the polarisation that absorbs most. By 5 eV that cross-section has risen further, to 39. The sphere's plasmon needs ε₁ near −3.5 and a small ε₂.", "From 0.40 eV to 0.68 eV the crystal is hyperbolic: ε₁ is negative for one polarisation and positive for another, and in both larger in size than ε₂. The loss matters least at 0.47 eV, where ε is −90 + 62i across c and 27 + 18i along c. Its lower end is set by the positive ε₁, and just beyond it ε is 24 + 24i along c. Its upper end is set by the negative ε₁, and just beyond it ε is −35 + 35i across c.", "The remaining notes are on the crystal's structure and ground state.", "The magnetic order is undecided, since the lowest states are too close to rank with confidence. DFT often gives a metal weak moments that the real one lacks, so this one's may not be real."]}, "run_times": {"this_property": ["r²SCAN single point with independent-particle optics (12 atoms, 484 k-points, 242-point k-mesh for the optics, 194 bands, k·p interpolation between the k-points, spin-polarised): 77 s on 16 vCPUs (Intel Xeon)."]}}